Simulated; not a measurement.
{"formula": "Tl4Sb2O5", "space_group": "Cm", "property": "relaxed structure and formation energy", "method": {"name": "r²SCAN", "program": "our DFT code", "known_error": "On layered and molecular crystals in our tests, it missed measured formation enthalpies by 0.09 eV per atom on average, and without dispersion forces made volumes 4% too large. Its competing phases and elements may have used any of our builds. Put on one zero, their energies agreed within 0.13 meV per atom in nine of ten, but about one magnetic run in fifty ended in another state."}, "notes": ["A learned potential took the relaxation's first steps, and DFT finished it. No distortion of lower symmetry was looked for, except any that an order of spins or orbitals brings, so the crystal may be unstable against one.", "The values with spin–orbit coupling rest on a further run, with no atom moved. All the others leave it out. In our tests on six compounds, our DFT code and VASP differed by 0.01 eV per atom on average in the coupling's effect on the formation energy.", "The hull is built from a list of measured and predicted phases of these elements, in the same method. Most of those were relaxed by a learned potential and then loosely by DFT, which in a few left the potential's cell as it was.", "Without spin–orbit coupling, which lowers free atoms of Tl, Pb, Bi and Po, the cohesive energy is too high.", "A label such as Tl1 counts that element's sites, in the structure's order.", "The formation energy is relative to hcp Tl, rhombohedral Sb and O₂ molecules.", "The gap in r²SCAN is typically 20 to 30% too narrow, by our tests.", "With spin–orbit coupling a gap in r²SCAN is usually too narrow, so it needn't be nearer the real one than the gap without."], "caution": "Some of these results are doubtful; see the notes after them.", "values": {"formation_energy_eV_per_atom": -1.018, "energy_above_hull_meV_per_atom": 57, "cohesive_energy_eV_per_atom": 3.53, "band_gap_eV": 2.07, "gap_is_direct": false, "least_direct_gap_eV": 2.43, "density_g_per_cm3": 7.28, "volume_Å3_per_atom": 23.66, "magnetic_order": "none", "formation_energy_with_spin_orbit_eV_per_atom": -0.962, "band_gap_with_spin_orbit_eV": 1.9, "least_direct_gap_with_spin_orbit_eV": 2.26, "dimensions_of_bonding": 2, "is_polar": true, "nearest_neighbours_Å": {"Sb–O": 1.94, "Tl–O": 2.36}, "neighbours": {"Tl1 and Tl4": "2 O at 2.36 to 2.48 Å (82 to 86° apart) [more O from 3.11 Å]", "Tl2": "4 O (2 at 2.57 and 2 at 2.76 Å) [TlO₄, all to one side, with angles of 72, 75, 78 and 118°]", "Tl3": "4 O (2 at 2.62 and 2 at 2.63 Å) [TlO₄, all to one side, with angles of 66, 76 and 111°]", "Sb1 and Sb2": "3 O at 1.94 to 2.00 Å [SbO₃ trigonal pyramid]", "O1": "2 Sb at 2.00 Å (126° apart)", "O2 and O3": "1 Sb at 1.94 Å and 3 Tl at 2.36 to 2.76 Å"}, "shortest_distances_of_other_pairs_Å": {"Tl–Sb": 3.45, "Sb–Sb": 3.57, "Tl–Tl": 3.63}, "lowest_mixture_of_other_formulas": [{"formula": "TlSbO2", "space_group": "Pbcm", "share_of_atoms": 0.606, "formation_energy_eV_per_atom": -1.201, "structure_is_from": "our own calculations"}, {"formula": "Tl5SbO5", "space_group": "Cmc2_1", "share_of_atoms": 0.333, "formation_energy_eV_per_atom": -1.041, "structure_is_from": "the Materials Project"}, {"formula": "Tl", "share_of_atoms": 0.061}], "energy_above_that_mixture_meV_per_atom": 57}, "structure": {"cell": {"a": 11.546, "b": 6.088, "c": 7.451, "beta": 96.39}, "sites": [["Tl", "2a", 0, 0, 0], ["Tl", "2a", 0.1363, 0, 0.4984], ["Tl", "2a", 0.4159, 0, 0.282], ["Tl", "2a", 0.8125, 0, 0.5747], ["Sb", "2a", 0.467, 0, 0.7475], ["Sb", "2a", 0.6893, 0, 0.1203], ["O", "2a", 0.6337, 0, 0.8568], ["O", "4b", 0.0932, 0.265, 0.1979], ["O", "4b", 0.4751, 0.2339, 0.5723]], "relaxed_in": "r²SCAN", "before_relaxation": {"source": "a calculated one from the Open Quantum Materials Database", "space_group": "Cm", "cell": {"a": 10.285, "b": 6.382, "c": 7.505, "beta": 91.9}, "sites": [["Tl", "2a", 0, 0, 0], ["Tl", "2a", 0.0564, 0, 0.5308], ["Tl", "2a", 0.3458, 0, 0.3177], ["Tl", "2a", 0.7052, 0, 0.5808], ["Sb", "2a", 0.3768, 0, 0.7984], ["Sb", "2a", 0.6504, 0, 0.1263], ["O", "2a", 0.5708, 0, 0.8741], ["O", "4b", 0.0477, 0.2718, 0.2235], ["O", "4b", 0.3831, 0.2271, 0.6241]]}}, "notes_on_the_results": {"notes": ["The crystal's relaxation moved far from the starting structure.", "Through their 2 O, Tl1 and Tl4 each share an edge with 1 Tl, and corners with 2 Tl (Tl–O–Tl 102 to 103°) and 2 Sb. Through its 4 O, Tl2 shares edges with 4 Tl, and corners with 4 Sb. Through its 4 O, Tl3 shares edges with 2 Tl and 2 Sb, and corners with 4 Tl (Tl–O–Tl 102 to 103°). Through its 3 O, each Sb shares an edge with 1 Tl, and corners with 4 Tl and 1 Sb (Sb–O–Sb 126°).", "The strongest bonds, judged by their lengths, form layers, and the shortest contact between those is Tl–O at 3.11 Å.", "No moments survive from a start with parallel spins.", "The band gap is indirect, from the zone-boundary point k = (0, 0, 0.5) to the zone-boundary point k = (1, 0, 0). The least direct gap lies at the zone-boundary point k = (1, 0, 0). Here k is in the reciprocal axes of the conventional cell."]}, "run_times": {"relaxation_and_ground_state": ["The learned potential PET-MAD, first guess at the structure, which DFT may not use (11 atoms): 9 s on 4 vCPUs (Intel Xeon).", "Our DFT code, r²SCAN single point, 2 runs (11 atoms): 17 s (30 k-points) and 24 s (36 k-points, spin-polarised) on 4 vCPUs (Intel Xeon).", "Our DFT code, r²SCAN relaxation, 2 runs (11 atoms, 36 k-points): 19 s (2 steps) and 68 s (12 steps) on 4 vCPUs (Intel Xeon).", "Our DFT code, r²SCAN relaxation (11 atoms, 180 k-points, 2 steps): 20 s on 16 vCPUs (Intel Xeon).", "Our DFT code, r²SCAN single point with band energies (11 atoms, 36 k-points, bands at 90 k-points): 11 s on 16 vCPUs (Intel Xeon).", "Our DFT code, r²SCAN single point with band energies, 2 runs (11 atoms, 36 k-points): 19 s (bands at 10 k-points) and 23 s (bands at 20 k-points) on 4 vCPUs (Intel Xeon).", "Our DFT code, r²SCAN+SOC single point with band energies, 2 runs (11 atoms, 30 k-points): 10 s (with a search for the band edges over many further k-points) and 14 s (bands at 12 k-points) on 16 vCPUs (Intel Xeon).", "Together these used 27 vCPU-minutes."]}}